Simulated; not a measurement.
{"formula": "Nb2Pd9Bi", "space_group": "P4/mmm", "property": "Bader charges", "method": {"name": "r²SCAN, with Bader's analysis of the density", "program": "our DFT code", "known_error": "In our tests on over 100 crystals, our DFT code's and VASP's mean charges of an element differed by 0.01 e in the median, and by about 0.3 e at most, in perchlorates, where our DFT code's match a calculation with all the electrons."}, "notes": ["Sites are numbered by element in the order of the structure's list, and are given only where an element's atoms differ by 0.05 e or more.", "A Bader charge is not an oxidation state: in a salt it's usually smaller, and in an alloy it also counts how the atoms share the space.", "Our own script averages the atoms' charges, and gives any maximum of the density on a bond between two like atoms of a non-metal or metalloid to those atoms.", "Electrons between the atoms, as in an electride, count as an atom's unless the density has a maximum there.", "The values leave out spin–orbit coupling."], "structure": {"cell": {"a": 3.976, "c": 12.19}, "sites": [["Nb", "2g", 0, 0, 0.334], ["Pd", "1c", 0.5, 0.5, 0], ["Pd", "2e", 0, 0.5, 0.5], ["Pd", "2h", 0.5, 0.5, 0.3437], ["Pd", "4i", 0, 0.5, 0.1864], ["Bi", "1a", 0, 0, 0]], "relaxed_in": "r²SCAN", "starting_structure": "a calculated one from the Alexandria database"}, "values": {"mean_charges_e": {"Nb": 1.51, "Pd": -0.38, "Bi": 0.39}, "charges_of_unlike_sites_e": {"Pd1": -0.28, "Pd2": -0.46, "Pd3": -0.42, "Pd4": -0.34}, "mean_basin_volumes_Å3": {"Nb": 12.8, "Pd": 16.3, "Bi": 20.4}}, "ground_state": {"method": "r²SCAN", "program": "our DFT code", "energy_above_hull_meV_per_atom": 54, "magnetic_order": "none"}, "run_times": {"this_property": ["Our DFT code, r²SCAN single point with Bader charges (12 atoms, 486 k-points): 53 s on 4 vCPUs (Intel Xeon)."]}}